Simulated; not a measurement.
{"formula": "ThSe2Cl2", "space_group": "C2/m", "property": "Bader charges", "method": {"name": "r²SCAN+rVV10, with Bader's analysis of the density", "program": "our DFT code", "known_error": "In our tests on over 100 crystals, our DFT code's and VASP's mean charges of an element differed by 0.01 e in the median, and by about 0.3 e at most, in perchlorates, where our DFT code's match a calculation with all the electrons."}, "notes": ["A Bader charge is not an oxidation state: in a salt it's usually smaller, and in an alloy it also counts how the atoms share the space.", "Our own script averages the atoms' charges, and gives any maximum of the density on a bond between two like atoms of a non-metal or metalloid to those atoms.", "The values leave out spin–orbit coupling.", "The remaining notes are on the crystal's structure and ground state.", "The gap in r²SCAN+rVV10 is typically 20 to 30% too narrow, by our tests."], "caution": "The crystal's structure or ground state is in some doubt; see the notes after the results.", "values": {"mean_charges_e": {"Th": 2.38, "Se": -0.5, "Cl": -0.69}, "mean_basin_volumes_Å3": {"Th": 20.1, "Se": 32.5, "Cl": 30.2}}, "structure": {"cell": {"a": 6.933, "b": 13.336, "c": 6.804, "beta": 110.84}, "sites": [["Th", "4g", 0, 0.1477, 0], ["Se", "4i", 0.1476, 0, 0.3514], ["Se", "4i", 0.3442, 0, 0.1292], ["Cl", "8j", 0.2759, 0.2875, 0.2512]], "relaxed_in": "r²SCAN+rVV10", "starting_structure": "a calculated one from the Open Quantum Materials Database"}, "ground_state": {"method": "r²SCAN+rVV10", "program": "our DFT code", "energy_above_hull_meV_per_atom": 31, "magnetic_order": "none"}, "notes_on_the_results": {"notes": ["The remaining notes are on the crystal's structure and ground state.", "The crystal's relaxation moved far from the starting structure."]}, "run_times": {"this_property": ["Our DFT code, r²SCAN+rVV10 single point with Bader charges (10 atoms, 135 k-points): 19 s on 16 vCPUs (Intel Xeon)."]}}